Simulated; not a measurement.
{"material": "amorphous SiO₂/largely crystalline HfO₂ with an oxide layer of 75% Ba and 25% Pb", "family": "dipole layers between amorphous silica and largely crystalline hafnia", "design": {"dopant": "Pb", "codopant": "Ba", "share": 75}, "added_cations_1e14_per_cm2": {"Ba": 5.44, "Pb": 1.81}, "method": "Learned potentials made this structure. NEP89 quenched the two films, and PET-MAD relaxed them, and then, with every mass set to 25 u, melted the middle of the stack at 5000 K, held it at 3200 K for 4.5 ps, cooled it to 1400 K in 9 ps and then to 100 K, and relaxed it. r²SCAN at 500 eV (PAW, Γ point, dipole correction) then relaxed it for up to 12 steps, towards 0.12 eV/Å. Atoms tagged 0 stayed where the potentials put them, and those tagged 2 moved as one body. The undoped stacks' and crystalline oxides' values were calculated beforehand in the DFT code, with the same PAW files. A threshold shift is the vacuum step of a blank, which is the same stack with a layer of HfO₂, less this stack's.", "check_against_measurements": "This method missed its check: for six elements, differences between mean shifts were 0.32 V off, where 0.25 was allowed and predicting no change gives 0.44. That supports a large change's direction, and not its size. The other quantities are unchecked. No measured shift was compared for Ba. No measured shift was compared for Pb.", "limits": "There is no silicon channel, gate metal or fixed charge, and the layer was put at the interface by hand. The potentials have no explicit long-range electrostatics. PET-MAD's energies favour large dipoles more than r²SCAN's do, so it probably exaggerates differences between layers. The slab's free faces can set its gap. The melt's height is fixed by an assumed volume for each oxide, which the added thickness mostly repeats.", "note": "This is one small glass. Its step scatters from glass to glass by 0.6 to 1.2 V, depending on the layer, so only the mean of many is a prediction. A state's shares are as the DFT code divides it among the atoms, and another division would give other shares.", "zero_of_the_shifts": "The blank only adds HfO₂ to HfO₂, which should shift nothing, yet its vacuum step lies 0.26 ± 0.05 V from that of the stack with no layer, for an unknown cause. So the zero of these shifts is unsure by about that much, and those from the blank were mostly more negative than the measured ones.", "threshold_shift_of_all_cells_V": {"mean": -1.368, "standard_error": 0.085, "cells": 128, "mean_from_the_stack_with_no_layer": -1.103}, "r2SCAN": {"vacuum_step_hafnia_less_silica_eV": 0.462, "slab_gap_eV": 3.802, "highest_filled_state_shares": {"O": 0.95, "Si": 0.0, "Hf": 0.05, "Ba": 0.0, "Pb": 0.0}, "lowest_empty_state_shares": {"O": 0.68, "Si": 0.27, "Hf": 0.0, "Ba": 0.03, "Pb": 0.02}, "threshold_shift_V": -2.389, "largest_force_left_eV_per_angstrom": 0.117, "dopants": {"Ba": {"effective_coordination_number": 6.43, "oxygen_bond_angstrom": 2.788, "share_of_its_oxygens_on_Si": 0.2, "share_of_its_oxygens_on_Hf": 0.8}, "Pb": {"effective_coordination_number": 2.76, "oxygen_bond_angstrom": 2.272, "share_of_its_oxygens_on_Si": 0.33, "share_of_its_oxygens_on_Hf": 0.67}}, "Si_O_Si_bridges": 45, "oxygens_on_one_Si": 5, "O_O_bonds": 0}, "structure_from_the_learned_potentials": {"cell_angstrom": [10.5, 10.5, 30.0], "elements": "O O O O Si O O Si Si Si O O Si O O O O Si Si O O O O O Si Si O Si O O O O O Si Si Si O Si Si Si Si O O O O O O Si O O O O O O O O O O Si Si Si O O Si O O Si O O O Si O O O O O Hf O O Hf O O O O Hf O O O O O O O Hf O Hf O Hf O O Hf O O Hf Hf Hf Hf O Hf Hf O O Hf O O Hf O O O O O O Hf Hf O Hf O O O O O Hf Hf Hf O O Hf O Hf O O Hf O O O Ba O O Ba Pb O Ba O O Ba Ba O O Ba O Pb", "tags": "1011010000011000100100010110010101111111100011011001010111101110100100012111122221221221111122111222111211122112121221212111211212122222122112221111111111111111", "positions_angstrom": [[1.567, 6.072, 10.944], [8.428, 9.501, 7.529], [1.378, 2.476, 9.599], [5.628, 8.252, 14.096], [6.46, 1.243, 6.052], [8.822, 8.439, 12.256], [7.334, 5.438, 5.769], [0.918, 10.482, 6.566], [5.293, 10.36, 8.297], [8.407, 6.592, 6.228], [3.147, 2.494, 6.135], [1.133, 5.646, 13.651], [8.607, 7.797, 10.869], [2.041, 4.934, 6.106], [6.105, 4.55, 8.019], [6.341, 0.931, 7.645], [5.25, 0.109, 9.887], [0.314, 2.493, 8.379], [7.405, 8.448, 8.224], [1.862, 9.232, 10.332], [0.814, 1.424, 7.289], [8.409, 8.034, 5.397], [5.873, 8.886, 7.836], [4.579, 5.407, 10.015], [0.693, 5.272, 6.973], [6.275, 0.457, 11.086], [6.138, 1.81, 12.03], [3.574, 0.929, 6.181], [9.287, 2.164, 8.772], [5.308, 2.927, 10.013], [3.861, 0.274, 7.656], [3.597, 9.257, 12.358], [2.281, 0.068, 5.668], [0.589, 9.212, 9.352], [5.068, 8.588, 12.668], [1.859, 5.186, 12.32], [5.869, 4.576, 12.097], [0.542, 6.161, 9.716], [9.218, 1.184, 10.104], [8.818, 4.768, 11.121], [2.14, 9.822, 11.882], [7.872, 6.982, 7.72], [10.147, 10.115, 5.618], [5.003, 0.852, 5.382], [6.144, 9.73, 12.098], [10.237, 7.708, 9.815], [0.218, 3.897, 7.638], [6.308, 3.244, 11.279], [2.126, 0.98, 11.695], [9.927, 5.966, 6.202], [1.153, 6.205, 8.201], [8.113, 6.253, 10.963], [7.592, 0.254, 5.392], [1.001, 9.428, 12.913], [3.555, 4.084, 8.146], [7.755, 0.709, 10.49], [5.212, 7.223, 11.746], [7.767, 3.592, 10.66], [1.211, 2.211, 11.188], [6.264, 4.364, 6.387], [4.763, 5.694, 11.584], [10.025, 10.317, 9.774], [9.984, 4.964, 9.963], [4.898, 4.13, 9.06], [10.095, 1.852, 11.346], [6.743, 2.852, 5.938], [3.355, 4.049, 6.52], [1.558, 3.562, 12.025], [0.94, 9.397, 7.77], [4.732, 4.597, 5.832], [8.635, 9.6, 5.92], [7.624, 8.52, 9.813], [4.579, 9.556, 22.802], [6.225, 4.494, 15.018], [9.32, 7.875, 15.228], [8.64, 7.78, 20.93], [7.53, 2.359, 20.341], [7.348, 0.81, 24.562], [2.05, 9.554, 22.596], [0.808, 2.556, 24.184], [7.348, 7.812, 24.574], [0.829, 0.083, 19.513], [7.348, 4.305, 24.568], [4.904, 4.31, 24.61], [9.745, 9.506, 20.396], [4.904, 7.804, 24.613], [4.583, 2.558, 22.797], [3.416, 7.807, 20.972], [1.079, 2.212, 17.574], [5.63, 2.986, 20.201], [3.228, 4.582, 20.95], [8.567, 4.09, 20.843], [6.053, 2.557, 24.191], [9.826, 9.556, 22.805], [7.196, 3.599, 16.509], [5.059, 1.241, 17.42], [8.418, 5.965, 20.026], [4.906, 0.809, 24.613], [7.299, 6.065, 22.613], [6.051, 9.556, 24.194], [9.34, 0.166, 16.527], [2.843, 3.522, 15.618], [7.183, 0.598, 17.516], [0.803, 6.057, 24.187], [4.593, 1.271, 19.421], [2.452, 9.542, 20.4], [3.408, 2.819, 18.757], [3.465, 7.806, 23.082], [6.047, 6.057, 24.194], [0.273, 5.44, 19.818], [7.087, 9.263, 16.746], [8.712, 7.808, 23.095], [8.94, 4.385, 16.002], [7.298, 9.558, 22.609], [4.68, 4.657, 19.353], [4.582, 6.058, 22.794], [10.16, 4.31, 24.615], [7.874, 2.52, 18.364], [2.101, 7.81, 24.56], [8.925, 0.859, 20.981], [9.828, 6.06, 22.801], [2.011, 6.25, 20.441], [8.931, 8.423, 17.134], [3.258, 0.852, 20.998], [3.468, 4.308, 23.079], [8.63, 9.659, 18.832], [8.733, 6.67, 18.179], [2.054, 2.559, 22.596], [2.177, 0.353, 16.19], [2.101, 4.303, 24.553], [3.027, 2.059, 16.865], [3.47, 0.807, 23.079], [8.716, 4.309, 23.094], [10.161, 0.808, 24.613], [9.83, 2.56, 22.801], [0.806, 9.554, 24.186], [0.444, 8.612, 17.372], [8.718, 0.808, 23.091], [2.101, 0.804, 24.55], [3.095, 5.915, 18.771], [0.614, 0.171, 17.382], [2.052, 6.063, 22.6], [10.159, 7.805, 24.618], [7.303, 2.562, 22.607], [1.031, 2.748, 20.231], [6.406, 5.832, 19.77], [6.496, 0.585, 19.604], [5.945, 8.481, 20.228], [4.31, 5.281, 15.72], [3.47, 5.355, 12.486], [0.529, 5.524, 17.288], [5.458, 4.346, 17.523], [7.237, 1.736, 15.842], [0.069, 3.201, 14.459], [7.789, 9.998, 14.228], [9.242, 4.519, 12.612], [3.867, 9.833, 19.077], [7.744, 6.23, 13.971], [0.876, 8.163, 20.415], [1.046, 8.037, 14.625]]}, "structure_after_r2SCAN": {"cell_angstrom": [10.5, 10.5, 30.0], "elements": "O O O O Si O O Si Si Si O O Si O O O O Si Si O O O O O Si Si O Si O O O O O Si Si Si O Si Si Si Si O O O O O O Si O O O O O O O O O O Si Si Si O O Si O O Si O O O Si O O O O O Hf O O Hf O O O O Hf O O O O O O O Hf O Hf O Hf O O Hf O O Hf Hf Hf Hf O Hf Hf O O Hf O O Hf O O O O O O Hf Hf O Hf O O O O O Hf Hf Hf O O Hf O Hf O O Hf O O O Ba O O Ba Pb O Ba O O Ba Ba O O Ba O Pb", "tags": "1011010000011000100100010110010101111111100011011001010111101110100100012111122221221221111122111222111211122112121221212111211212122222122112221111111111111111", "positions_angstrom": [[1.546, 6.064, 10.933], [8.428, 9.501, 7.529], [1.365, 2.514, 9.608], [5.637, 8.333, 14.129], [6.46, 1.243, 6.052], [8.856, 8.528, 12.225], [7.334, 5.438, 5.769], [0.918, 10.482, 6.566], [5.293, 10.36, 8.297], [8.407, 6.592, 6.228], [3.147, 2.494, 6.135], [1.099, 5.742, 13.644], [8.617, 7.832, 10.873], [2.041, 4.934, 6.106], [6.105, 4.55, 8.019], [6.341, 0.931, 7.645], [5.259, 0.108, 9.882], [0.314, 2.493, 8.379], [7.405, 8.448, 8.224], [1.887, 9.262, 10.326], [0.814, 1.424, 7.289], [8.409, 8.034, 5.397], [5.873, 8.886, 7.836], [4.609, 5.412, 10.023], [0.693, 5.272, 6.973], [6.295, 0.449, 11.077], [6.153, 1.8, 12.02], [3.574, 0.929, 6.181], [9.287, 2.164, 8.772], [5.296, 2.922, 10.01], [3.861, 0.274, 7.656], [3.642, 9.293, 12.326], [2.281, 0.068, 5.668], [0.607, 9.224, 9.362], [5.099, 8.608, 12.679], [1.836, 5.223, 12.342], [5.832, 4.549, 12.119], [0.523, 6.166, 9.713], [9.234, 1.184, 10.107], [8.81, 4.783, 11.129], [2.189, 9.876, 11.862], [7.872, 6.982, 7.72], [10.147, 10.115, 5.618], [5.003, 0.852, 5.382], [6.188, 9.712, 12.07], [10.253, 7.727, 9.803], [0.218, 3.897, 7.638], [6.294, 3.246, 11.281], [2.179, 1.027, 11.658], [9.927, 5.966, 6.202], [1.153, 6.205, 8.201], [8.131, 6.291, 11.006], [7.592, 0.254, 5.392], [1.042, 9.518, 12.896], [3.555, 4.084, 8.146], [7.764, 0.715, 10.468], [5.236, 7.219, 11.79], [7.74, 3.63, 10.655], [1.216, 2.244, 11.206], [6.264, 4.364, 6.387], [4.765, 5.695, 11.607], [10.033, 10.321, 9.755], [9.942, 4.989, 9.935], [4.898, 4.13, 9.06], [10.106, 1.844, 11.347], [6.743, 2.852, 5.938], [3.355, 4.049, 6.52], [1.55, 3.587, 12.059], [0.94, 9.397, 7.77], [4.732, 4.597, 5.832], [8.635, 9.6, 5.92], [7.624, 8.52, 9.806], [4.749, 9.952, 22.797], [6.304, 4.838, 15.005], [9.397, 8.209, 15.197], [8.802, 8.188, 20.905], [7.693, 2.749, 20.339], [7.518, 1.205, 24.556], [2.22, 9.95, 22.59], [0.978, 2.952, 24.179], [7.518, 8.208, 24.568], [0.998, 0.468, 19.476], [7.518, 4.701, 24.562], [5.075, 4.706, 24.605], [9.908, 9.907, 20.381], [5.075, 8.2, 24.608], [4.754, 2.954, 22.792], [3.585, 8.201, 20.956], [1.201, 2.622, 17.505], [5.792, 3.377, 20.18], [3.401, 4.978, 20.942], [8.734, 4.473, 20.823], [6.223, 2.952, 24.185], [9.997, 9.951, 22.799], [7.277, 3.938, 16.489], [5.221, 1.642, 17.408], [8.61, 6.358, 20.029], [5.076, 1.204, 24.608], [7.469, 6.461, 22.607], [6.222, 9.952, 24.188], [9.531, 0.571, 16.426], [3.015, 3.894, 15.615], [7.32, 0.979, 17.516], [0.973, 6.452, 24.181], [4.745, 1.669, 19.422], [2.617, 9.936, 20.388], [3.538, 3.183, 18.757], [3.635, 8.202, 23.076], [6.218, 6.453, 24.188], [0.431, 5.831, 19.823], [7.253, 9.648, 16.733], [8.882, 8.204, 23.09], [9.018, 4.719, 15.983], [7.468, 9.954, 22.603], [4.853, 5.057, 19.374], [4.752, 6.454, 22.788], [10.33, 4.706, 24.61], [8.006, 2.905, 18.343], [2.271, 8.205, 24.554], [9.09, 1.254, 20.962], [9.998, 6.456, 22.795], [2.173, 6.649, 20.438], [9.104, 8.779, 17.119], [3.438, 1.237, 20.992], [3.638, 4.703, 23.073], [8.842, 10.071, 18.777], [8.92, 7.052, 18.176], [2.225, 2.955, 22.59], [2.334, 0.756, 16.155], [2.272, 4.699, 24.548], [3.191, 2.443, 16.852], [3.64, 1.202, 23.074], [8.886, 4.704, 23.088], [10.331, 1.204, 24.608], [10.001, 2.956, 22.796], [0.977, 9.95, 24.18], [0.607, 8.986, 17.277], [8.888, 1.204, 23.085], [2.271, 1.2, 24.544], [3.223, 6.273, 18.757], [0.767, 0.559, 17.34], [2.222, 6.459, 22.595], [10.329, 8.2, 24.612], [7.474, 2.958, 22.601], [1.192, 3.126, 20.249], [6.58, 6.221, 19.762], [6.656, 0.967, 19.597], [6.109, 8.881, 20.254], [4.438, 5.701, 15.742], [3.447, 5.402, 12.48], [0.722, 5.785, 17.316], [5.588, 4.735, 17.527], [7.373, 2.085, 15.806], [0.112, 3.287, 14.643], [7.776, 10.234, 14.246], [9.267, 4.496, 12.599], [4.023, 10.232, 19.058], [7.967, 6.402, 13.957], [1.04, 8.555, 20.396], [1.106, 8.208, 14.639]]}, "run_times": ["melt and quench of 2 cells with the learned potential PET-MAD, 64 runs (160 atoms): 2,989 to 5,808 s each on 4 vCPUs (AMD EPYC, Intel Xeon).", "r²SCAN relaxation, 128 runs (160 atoms): 133 to 1,210 s each on 16 vCPUs (AMD EPYC, Intel Xeon).", "HSE06 single point, 4 runs (160 atoms): 426 to 1,100 s each on 16 vCPUs (AMD EPYC, Intel Xeon)."]}